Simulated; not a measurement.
{"formula": "La2ZnN2", "space_group": "I4/mmm", "property": "plasma frequency and Fermi velocity", "method": {"name": "r²SCAN", "program": "The DFT code and BoltzTraP2 26.3.1", "known_error": "In our tests on 28 metals, its plasma frequencies missed the measured ones by 13% in the median and were mostly too high, most of all in the magnets Fe and FeSn, at 1.7 and 2.6 times the measured."}, "notes": ["BoltzTraP2 interpolated the bands from 1391 irreducible k-points. The sums over the Fermi surface are at 300 K, without spin–orbit coupling. The plasma frequency is Drude's, unscreened. All electrons are taken to have one mean free path λ, which isn't calculated. Correlations that make electrons heavier are left out."], "values": {"plasma_frequency_eV": 4.2, "rms_fermi_velocity_1e5_m_per_s": 5.92, "resistivity_times_mean_free_path_1e-16_ohm_m2": 17.7, "lowest_plasma_frequency_eV": 3.53, "highest_plasma_frequency_eV": 5.29, "resistivity_times_mean_free_path_along_best_axis_1e-16_ohm_m2": 12.6, "resistivity_times_mean_free_path_along_worst_axis_1e-16_ohm_m2": 22.3}, "structure": {"cell": {"a": 3.773, "c": 12.681}, "sites": [["La", "4e", 0, 0, 0.349], ["Zn", "2a", 0, 0, 0], ["N", "4e", 0, 0, 0.1572]], "relaxed_in": "r²SCAN", "starting_structure": "a calculated one from the Alexandria database"}, "ground_state": {"method": "r²SCAN", "program": "dft", "energy_above_hull_meV_per_atom": 121, "magnetic_order": "none"}, "notes_on_the_results": {"notes": ["The plasma frequency is 3.53 eV in the ab plane and 5.29 along c, with a root mean square of 4.20. On their own k-mesh, these sums have 0.35 states per eV and atom at the Fermi level.", "The resistivity times λ is 22.3 × 10⁻¹⁶ Ω m² in the ab plane and 12.6 along c, with a harmonic mean of 17.7."]}, "run_times": {"this_property": ["r²SCAN single point with band energies, 5 runs (5 atoms, 512 k-points): from 16 s (bands at 87 k-points) to 28 s (bands at 320 k-points) on 4 vCPUs, summing to 1.8 min.", "r²SCAN single point with band energies, 2 runs (5 atoms, 512 k-points): 7 s (bands at 525 k-points) and 7 s (bands at 1,391 k-points) on 16 vCPUs (AMD EPYC).", "BoltzTraP2, band interpolation and Boltzmann transport, 4 runs (5 atoms, 2 bands): from 5 s (87 irreducible k-points) to 15 s (1,391 irreducible k-points) on 4 vCPUs (AMD EPYC), summing to 31 s.", "Together these used 13 vCPU-minutes."]}}